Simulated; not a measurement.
{"material": "amorphous Sb₂₉Ge₂₈Si₆S₃₇", "nominal_atomic_percent": {"Ge": 28.0, "S": 37.0, "Sb": 29.0, "Si": 6.0}, "how_its_cells_were_made": "A learned potential (a NEP) cooled 6 melts of about 100 atoms (starting temperature 1200 K) at 0.7 K/ps, under 0.3 GPa, and another, PET-MAD, annealed them. VASP, in r²SCAN+rVV10 without spin, then relaxed each glass's atoms and volume at 0 K. The melts were cooled under a load, which was chosen to bring six trial glasses near their measured densities. So fast a quench leaves more disorder than a real glass has, and the composition may really crystallise or unmix.", "cell": "Number 5 of 6. One cell's values scatter about the glass's.", "atoms_in_the_cell": {"Ge": 27, "S": 36, "Sb": 28, "Si": 6}, "structure": {"method": "A learned potential's quench, last relaxed in r²SCAN+rVV10 by our DFT code.", "cubic_cell_side_angstrom": 13.777, "positions_angstrom": {"Ge": [[8.59, 10.55, 2.65], [10.17, 12.13, 7.43], [12.41, 7.56, 5.19], [13.12, 5.04, 11.02], [1.37, 7.48, 6.41], [10.97, 4.22, 5.71], [6.96, 2.4, 10.38], [11.92, 4.01, 12.95], [12.1, 12.05, 12.66], [6.57, 10.19, 13.38], [4.01, 2.59, 12.5], [1.89, 4.84, 11.08], [2.17, 2.34, 4.34], [8.22, 11.88, 0.49], [7.11, 4.12, 5.07], [6.22, 10.15, 10.9], [12.19, 1.71, 0.02], [0.36, 11.34, 11.4], [6.02, 0.28, 4.39], [1.09, 11.09, 0.82], [5.33, 5.22, 6.51], [4.4, 0.4, 1.32], [11.54, 12.33, 5.35], [6.02, 12.01, 9.18], [7.4, 7.93, 0.19], [9.51, 4.09, 12.53], [12.69, 11.03, 3.5]], "S": [[5.51, 6.67, 0.2], [2.4, 6.65, 8.21], [13.38, 8.8, 6.82], [0.56, 2.78, 6.1], [9.17, 10.21, 6.57], [12.12, 8.76, 3.35], [5.71, 7.65, 3.55], [5.1, 8.2, 10.5], [6.5, 0.06, 2.25], [4.05, 13.06, 4.92], [0.47, 12.96, 6.66], [11.55, 0.38, 12.05], [4.79, 10.01, 1.03], [2.25, 11.14, 2.72], [6.77, 10.63, 4.01], [10.47, 6.59, 5.57], [2.13, 11.83, 12.79], [11.78, 0.78, 4.83], [0.34, 6.08, 5.03], [2.92, 8.76, 5.37], [6.01, 7.29, 7.01], [12.18, 1.07, 8.3], [2.76, 7.33, 2.26], [0.85, 13.09, 10.09], [1.1, 0.43, 3.3], [1.78, 2.64, 11.99], [11.9, 11.31, 8.82], [12.92, 12.23, 1.02], [5.54, 2.44, 4.85], [1.82, 6.08, 13.06], [3.56, 5.28, 5.0], [0.52, 9.02, 0.35], [8.82, 3.53, 6.4], [10.31, 11.91, 3.3], [5.79, 10.92, 7.16], [7.8, 13.42, 5.67]], "Sb": [[8.97, 7.76, 2.4], [4.18, 8.52, 8.18], [6.2, 1.59, 7.99], [5.21, 4.44, 10.9], [12.47, 5.26, 1.45], [8.88, 10.1, 10.25], [9.12, 6.7, 12.49], [11.76, 4.52, 8.76], [7.97, 2.58, 0.37], [0.9, 9.04, 10.15], [8.57, 12.88, 9.56], [11.0, 7.36, 8.76], [12.45, 7.62, 11.26], [10.17, 1.35, 1.79], [8.32, 6.74, 9.75], [4.14, 0.05, 9.18], [10.4, 3.97, 2.95], [4.16, 3.61, 8.32], [7.52, 0.43, 12.18], [4.68, 13.77, 12.2], [9.13, 3.97, 9.88], [1.64, 3.9, 2.02], [10.0, 10.41, 12.87], [7.73, 4.96, 2.52], [1.09, 1.49, 0.62], [11.22, 7.77, 0.5], [2.42, 8.4, 12.56], [4.38, 3.11, 1.36]], "Si": [[3.74, 7.19, 4.15], [13.2, 12.97, 8.54], [13.2, 1.07, 6.38], [2.97, 13.18, 3.04], [7.47, 11.29, 5.87], [4.71, 7.96, 1.67]]}}, "density": {"method": "The volume that VASP's r²SCAN+rVV10 gave after the learned potential's quench.", "known_error": "It was about 4% under the measured density in 32 chalcogenide glasses and films.", "g_per_cm3": 4.25}, "thermal_conductivity": {"method": "Calculated by the harmonic theory of Allen and Feldman, in r²SCAN+rVV10 without spin, by our plane-wave PAW DFT code. That relaxed the cell's atoms again at its volume, to 0.003 eV/Å, and found its force constants by perturbation theory, at 300 eV and Γ. They were interpolated to 4×4×4 wavevectors. The long-ranged forces of the Born charges are left out in this cell, where the filled and empty levels at that k-point, which may be a defect's, lie within 0.5 eV, and the levels there are smeared by 0.05 eV. A mode's diffusivity sums its couplings to the others by the heat flux, and we gave that sum's delta function a Gaussian's standard deviation of 0.53 meV, which is four spacings of the lower half of the modes. The modes have Bose–Einstein statistics, and the structure is frozen at every temperature. Anharmonicity, the long free paths of sound waves, any electrons' heat and a film's interfaces are left out.", "known_error": "It usually reads low, and it failed its check on changes. For about 35 chalcogenide glasses and films at room temperature, it gave a median of about 0.75 of the measured value, and 0.6 to 1.15 for eight in ten. Most bulk selenides read about 0.7, as did Ge₂Sb₂Te₅, the best-measured film, while one laboratory's films and two Te-rich glasses mostly read high. It followed the changes among bulk Ge–Ga–Se glasses, but among like tellurides it did worse than assuming none. Other temperatures are unchecked, and many such glasses soften or crystallise below 600 K.", "at_300_k_w_per_m_k": 0.184, "along_x_y_and_z_at_300_k_w_per_m_k": [0.167, 0.168, 0.218], "by_temperature_w_per_m_k": {"100 K": 0.161, "150 K": 0.174, "200 K": 0.18, "250 K": 0.183, "300 K": 0.184, "400 K": 0.186, "500 K": 0.187, "600 K": 0.187}}, "run_times": ["r²SCAN+rVV10 relaxation, perturbation theory and Allen–Feldman sums in our DFT code (97 atoms): 633 s on 16 vCPUs (AMD EPYC)."]}